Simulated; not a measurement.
{"formula": "ZrSe2", "space_group": "P-3m1", "property": "the optical frequencies, with the atoms that move in each", "method": {"name": "lattice dynamics at Γ, starting from the crystal as relaxed in HSEsol", "program": "our DFT code", "run_in": "HSEsol", "as_run": ["Our DFT code calculated the vibrations at Γ by perturbation theory in HSEsol, for the relaxed crystal."], "in_general": "The harmonic frequencies at the zone centre of the primitive cell are calculated in the ground state's own method and magnetic order, for a metal or an insulator. They leave out the longitudinal shift, anharmonicity and the rest of the zone, so they can't show that a crystal is stable. Against 15 or more crystals' measurements, r²SCAN's and HSE06's highest frequency was typically 2 or 3% off, more if soft. Our DFT code gives the force constants, or VASP the forces on displaced atoms, from which our own scripts take them. The scripts impose the crystal's symmetry and the acoustic sum rule, and find the modes."}, "notes": ["Our DFT code calculated the vibrations at Γ by perturbation theory in HSEsol, for the relaxed crystal."], "values": {"lowest_optical_vibration_at_Γ_in_cm⁻¹": 114, "highest_vibration_at_Γ_without_the_longitudinal_shift_in_cm⁻¹": 262}, "structure": {"cell": {"a": 3.751, "c": 6.243}, "sites": [["Zr", "1a", 0, 0, 0], ["Se", "2d", "1/3", "2/3", 0.2504]], "relaxed_in": "HSEsol", "starting_structure": "a calculated one from the Materials Project"}, "notes_on_the_results": {"notes": ["Optical vibrations at Γ in cm⁻¹, each with the element that has the largest share of its kinetic energy: 114 (×2, 63% Zr), 150 (×2, 100% Se), 196 (100% Se), 262 (63% Zr). In a polar crystal these are the transverse frequencies.", "Each element's frequency in cm⁻¹, if one of its atoms moved in every primitive cell, all in step, with the other atoms held, as a root mean square over sites and directions: Zr 141 and Se 140. That leaves out the forces between an atom and its own copies, the nearest 3.8 Å away, so an atom that moved alone could be far faster. The root mean square of all the frequencies at Γ, with the three acoustic ones as zero, is 140 cm⁻¹."]}, "run_times": {"this_calculation": ["Our DFT code, HSEsol DFPT Γ-point phonons with their ground state (3 atoms, 320 k-points): 2.0 min on 16 vCPUs (AMD EPYC)."]}}